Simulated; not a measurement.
{"formula": "SrAl2Se4", "space_group": "Cccm", "property": "point defect", "of": {"defect": "Si on Al's site"}, "method": {"name": "HSE06 supercell at one k-point, with the atoms held where r²SCAN+rVV10 left them after a search in PBEsol, and corrected for its size", "program": "VASP 6.6.1, with our DFT code for the band gap and the permittivities, and pydefect 0.10.1 for the correction"}, "notes": ["Charges from +1 to −3 were calculated, in a supercell of 56 atoms whose images lie 12.4 Å apart. There, at one mean-value k-point, away from Γ, VASP relaxed 19 defect structures with PBEsol, and then, with r²SCAN+rVV10, the best at each charge that the defect held. A relaxation stops, often at its first step in the second functional, once it is predicted to gain under 4 meV more in the first or 8 meV in the second, and that gain is counted. One that runs out of steps may have up to 50 meV left. The size correction (after Kumagai and Oba) uses a static permittivity of 7.9 to 9.6 by axis.", "Only the nearest neighbours are listed, so longer bonds may be left out.", "The remaining notes are on the crystal's structure and ground state.", "The gap in r²SCAN+rVV10 is typically 20 to 30% too narrow, by our tests."], "caution": "Some of these results are doubtful; see the notes after them.", "structure": {"cell": {"a": 6.204, "b": 10.927, "c": 10.959}, "sites": [["Sr", "4a", 0, 0, 0.25], ["Al", "8l", 0.001, 0.2591, 0], ["Se", "8k", 0.25, 0.25, 0.1672], ["Se", "8l", 0.2365, 0.9167, 0]], "relaxed_in": "r²SCAN+rVV10", "starting_structure": "a calculated one from the Materials Project"}, "values": {"host_band_gap_eV": 4.1, "stable_charges": [1, -1, -3], "further_charges_may_be_stable": true, "transition_levels": [{"charges": "+1/-1", "above_valence_band_eV": 2.87, "below_conduction_band_eV": 1.23}, {"charges": "-1/-3", "above_valence_band_eV": 3.74, "below_conduction_band_eV": 0.36}]}, "ground_state": {"method": "r²SCAN+rVV10", "program": "our DFT code", "energy_above_hull_meV_per_atom": 0, "magnetic_order": "none"}, "notes_on_the_results": {"notes": ["VASP then ran HSE06 on five of the defect's structures and on the perfect cell, with the atoms held. Those are the states that were stable in r²SCAN or might become so, and the hybrid hasn't tested any other charge. The valence-band top is the perfect cell's highest level, moved by r²SCAN's step from its k-point to the true top, and the gap of 4.1 eV is HSE06's by our DFT code.", "As the Fermi level rises through the gap, the defect's charge goes from +1 to −1, then −3. (+1/−1) lies 2.87 eV above the valence-band top and 1.23 eV below the conduction-band bottom. It takes more than one electron at once, but there the charge 0 lies 0.04 eV higher, so near that a negative U isn't shown. (−1/−3) lies 3.74 eV above the valence-band top and 0.36 eV below the conduction-band bottom. It takes more than one electron at once (negative U), and there the charge −2 lies 0.15 eV higher.", "Counting from the valence-band top, the study from r²SCAN+rVV10's energies, in the same gap, has (+1/0) at 2.83 eV; (0/−1) at 2.89 eV; (−1/−3) at 3.76 eV.", "At a charge of +1, it has 4 Se at 2.30 Å, where Al had 4 Se at 2.38 to 2.42 Å. At a charge of −1, it has 3 Se at 2.43 Å, where Al had 4 Se at 2.38 to 2.42 Å (of which 1 Se is now 3.09 Å away), and lies 0.4 Å off the site, and one Se atom has moved 0.8 Å away from the defect's site. At a charge of −3, it has 2 Se at 2.37 to 2.50 Å and 1 Al at 2.46 Å, where Al had 4 Se at 2.38 to 2.42 Å (of which 2 Se are now 3.25 to 3.28 Å away), and lies 0.7 Å off the site, and 2 Se atoms have moved 0.8 to 1.0 Å off their sites.", "HSE06 often makes so wide a gap too narrow, by a few tenths of an eV or, in the widest, by over 2 eV, so levels may lie further from one edge or both than is given, and one just inside the true gap may be missed."], "on_the_method": {"known_error": "Twenty donors' levels were 0.13 eV from measured ones on average, but the eight deeper than 0.1 eV were 0.3 off and the worst 1.2."}}, "run_times": {"this_property": ["Our DFT code, r²SCAN single point, 2 runs (14 atoms): 10 s (32 k-points) and 17 s (108 k-points) on 4 vCPUs (AMD EPYC).", "Our DFT code, r²SCAN single point with band energies (14 atoms, 32 k-points, bands at 57 k-points): 11 s on 16 vCPUs (AMD EPYC).", "Our DFT code, r²SCAN single point with band energies (14 atoms, 32 k-points, bands at 26 k-points): 15 s on 4 vCPUs (AMD EPYC).", "Our DFT code, HSE06 single point with band energies (14 atoms, 18 k-points, bands at 5 k-points): 47 s on 16 vCPUs (AMD EPYC).", "Our DFT code, r²SCAN single point with band energies (14 atoms, 75 k-points, bands at 4 k-points): 9 s on 4 vCPUs (AMD EPYC).", "Our DFT code, r²SCAN DFPT Γ-point phonons, permittivity and Born charges with their ground state (14 atoms, 32 k-points, further k-points of its own for the field's response): 22 s on 16 vCPUs (AMD EPYC).", "pydefect, finite-size charge corrections, 24 runs: 2 to 3 s each on 4 vCPUs (AMD EPYC), summing to 57 s.", "Its runs, timed or not, include those on the perfect crystal, and the semilocal search for the defect's structures."]}}